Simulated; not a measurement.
{"formula": "Nb5GaB2", "space_group": "I4/mcm", "property": "optical response and colour of a metal", "method": {"name": "r²SCAN", "program": "dft", "known_error": "In our tests on 21 metals, its reflectance near 633 nm missed the measured one by 4 percentage points in the median, but by 19 to 28 in copper, TiN and AuAl₂, and in an earlier test by 38 in VN."}, "notes": ["The spectrum is that of independent particles, without local fields or spin–orbit coupling. The free electrons' damping isn't calculated, but taken as 0.1 eV. The transitions between bands are smeared by 0.1 eV, and their lifetimes, which would smooth peaks and dips, are left out.", "A reflectance is a flat surface's at normal incidence, and the colour is that of its mirror reflection in daylight. They and ε are means over polarisations. The film is free-standing and has that mean ε, and the sunlight is AM1.5G. The sphere is far smaller than the wavelength, and a value for a range is a mean over photon energy.", "The lowest plasmon is taken as the first energy at which ε₁ rises through zero with an ε₂ under 2, or under 5 if that zero is sharp. The strongest peak of energy loss can lie far higher. Over 8 eV ε₁ often grazes zero, so the plasmon can be many eV wide, and another zero could have counted. Its energy hasn't been tested against measurement."], "structure": {"cell": {"a": 6.282, "c": 11.769}, "sites": [["Nb", "4c", 0, 0, 0], ["Nb", "16l", 0.1707, 0.6707, 0.1339], ["Ga", "4a", 0, 0, 0.25], ["B", "8h", 0.387, 0.887, 0]], "relaxed_in": "r²SCAN", "starting_structure": "a calculated one from the Alexandria database"}, "values": {"unscreened_plasma_energy_of_free_electrons_eV": 2.69, "least_unscreened_plasma_energy_over_polarisations_eV": 2.32, "polarisation_of_plasmon_and_onset": "across c", "lowest_plasmon_eV": 20.77, "interband_onset_eV": null, "reflectance_percent": {"450 nm": 48, "550 nm": 51, "633 nm": 55, "650 nm": 55}, "permittivity_at_633_nm": {"ε1": 3.6, "ε2": 24}, "interband_ε2": {"0.5 eV": 64, "0.75 eV": 45, "1 eV": 36, "1.25 eV": 35, "1.5 eV": 29, "2 eV": 23, "3 eV": 18, "5 eV": 12}, "colour_CIELAB": {"L*": 77, "a*": 1, "b*": 3, "C*": 3}, "sunlight_absorbed_by_an_opaque_piece_percent": 44, "daylight_through_a_10_nm_film_percent": 21, "width_of_hyperbolic_range_eV": 0.0, "absorption_of_a_small_sphere_in_water_um2_per_um3": {"400 to 700 nm": 12, "700 to 1350 nm": 4.3}, "mean_interband_ε2_from_800_to_2500_nm": 39}, "ground_state": {"method": "r²SCAN", "program": "dft", "energy_above_hull_meV_per_atom": 18, "magnetic_order": "none"}, "notes_on_the_results": {"notes": ["The free electrons' plasma energy is 2.69 eV (2.9 across c and 2.3 along c). The plasmon is given for light polarised across c, where the crystal conducts best. That polarisation's ε₁ first rises through zero at 0.51 eV, but with an ε₂ of 58 that is too damped to count as a plasmon. The lowest zero that is sharp, or has little loss, is the plasmon at 20.77 eV.", "For light polarised across c, the ε₂ of the transitions between bands is already over 1 at 0.3 eV, the lowest energy that is looked at, so no onset is given. A clear window, in which it stays under 1 just above the plasmon, is looked for only where the plasmon lies under 5 eV.", "The absorption of a small sphere of it in water has no strong, clear peak between 0.5 and 5 eV, but rises to 43 μm² per μm³ by 5 eV. The sphere's plasmon needs ε₁ near −3.5 and a small ε₂.", "From 4.22 eV to 5.03 eV, ε₁ is negative for one polarisation and positive for another, and that is the widest of several such stretches. But to count as hyperbolic it has to be larger in size than ε₂ in both, and no such range is 0.05 eV wide. Within that stretch it comes nearest at 4.84 eV, where ε is −1.6 + 11i across c and 1.5 + 13i along c."]}, "run_times": {"this_property": ["r²SCAN single point with independent-particle optics (16 atoms, 245 k-points, 208 bands, k·p interpolation between the k-points): 2.0 min on 4 vCPUs (AMD EPYC)."]}}